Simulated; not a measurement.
{"formula": "Al5C3N", "space_group": "P6_3/mmc", "property": "Seebeck coefficient against doping and temperature", "of": {"carriers": "holes"}, "method": {"name": "Boltzmann equation at a constant relaxation time, on HSE06's bands with spin–orbit coupling, as our own script fitted them to its levels and r²SCAN's", "program": "The DFT code and BoltzTraP2 26.3.1"}, "notes": ["BoltzTraP2 interpolated the bands from 88 k-points that symmetry leaves distinct, and misses further points near the edges by about 3 meV.", "Each mass is that of one parabolic band with as many holes and the same conductivity or Seebeck coefficient.", "The values without an axis are for grains of all orientations side by side.", "While one sign of carrier conducts, the coefficient depends on how the relaxation time changes with energy, and not on its length. The second set of values has scattering in proportion to the density of states, which in doped crystals missed measurements by more, nearly always falling short, and sometimes had the wrong sign.", "Doping only moves the Fermi level in the static crystal's bands, which is crude at 10²¹ per cm³. Phonon drag and polarons are left out, and whether the crystal can be so doped or so heated isn't calculated.", "The remaining notes are on the crystal's structure and ground state.", "A measured crystal that otherwise matches it is reported with a distortion to a lower symmetry, which the calculated one lacks.", "The gap in r²SCAN is typically 20 to 30% too narrow, by our tests."], "caution": "Some of these results are doubtful; see the notes after them.", "values": {"net_doping_per_cm3": [1e+18, 1e+19, 1e+20, 1e+21], "seebeck_coefficient_microvolt_per_K": {"300 K": [629, 431, 238, 84], "600 K": [722, 524, 328, 151], "900 K": [777, 579, 382, 194]}, "seebeck_coefficient_with_scattering_by_density_of_states_microvolt_per_K": {"300 K": [575, 378, 192, 53], "600 K": [671, 473, 279, 113], "900 K": [729, 531, 334, 156]}, "seebeck_coefficient_by_axis_microvolt_per_K": {"a": {"300 K": [635, 437, 243, 87], "600 K": [727, 529, 333, 153], "900 K": [780, 581, 384, 194]}, "c": {"300 K": [599, 401, 206, 58], "600 K": [683, 485, 289, 127], "900 K": [753, 555, 359, 188]}}, "conductivity_over_relaxation_time_1e18_per_ohm_m_s": {"300 K": [0.016, 0.16, 1.6, 16], "600 K": [0.016, 0.16, 1.6, 16], "900 K": [0.016, 0.16, 1.6, 16]}, "conductivity_over_relaxation_time_by_axis_1e18_per_ohm_m_s": {"a": {"300 K": [0.021, 0.21, 2.1, 21], "600 K": [0.021, 0.21, 2.1, 22], "900 K": [0.022, 0.22, 2.2, 22]}, "c": {"300 K": [0.0074, 0.074, 0.7, 4.1], "600 K": [0.0054, 0.054, 0.53, 4.1], "900 K": [0.0046, 0.046, 0.46, 4.1]}}, "fermi_level_below_the_valence_band_top_eV": {"300 K": [-0.12, -0.06, 0.01, 0.13], "600 K": [-0.3, -0.18, -0.06, 0.11], "900 K": [-0.5, -0.32, -0.14, 0.08]}, "conductivity_mass_in_electron_masses": {"300 K": [1.7, 1.7, 1.7, 1.8], "600 K": [1.8, 1.8, 1.8, 1.8], "900 K": [1.8, 1.8, 1.8, 1.8]}, "seebeck_mass_in_electron_masses": {"300 K": [2.9, 2.9, 2.8, 3.0], "600 K": [2.9, 2.9, 3.0, 3.1], "900 K": [3.0, 3.0, 3.0, 3.0]}, "highest_power_factor_over_relaxation_time_1e10_W_per_m_K2_s": {"300 K": 11, "600 K": 36, "900 K": 60}, "doping_at_that_power_factor_per_cm3": {"300 K": 4e+20, "600 K": 1e+21, "900 K": 1e+21}, "seebeck_coefficient_at_that_power_factor_microvolt_per_K": {"300 K": 141, "600 K": 151, "900 K": 194}, "gap_of_these_bands_eV": 2.31}, "structure": {"cell": {"a": 3.328, "c": 20.806}, "sites": [["Al", "2c", "1/3", "2/3", 0.25], ["Al", "4e", 0, 0, 0.1541], ["Al", "4f", "1/3", "2/3", 0.0479], ["C", "2a", 0, 0, 0], ["C", "4f", "1/3", "2/3", 0.14], ["N", "2b", 0, 0, 0.25]], "relaxed_in": "r²SCAN", "starting_structure": "a measured one from the Crystallography Open Database"}, "ground_state": {"method": "r²SCAN", "program": "dft", "energy_above_hull_meV_per_atom": 47, "magnetic_order": "none"}, "notes_on_the_results": {"notes": ["The bands are r²SCAN's, corrected by a fit to HSE06's own levels at 46 k-points. Near the edges the fit misses a point that is left out of it by about 2 meV, on average.", "The bands have a gap of 2.31 eV, against a gap of 1.84 eV in r²SCAN with spin–orbit coupling.", "Within 0.3 eV of their top, the valence bands have maxima at Γ (one valley, shared by 2 bands), at A (one valley, 0.03 eV lower), at Γ (one valley, 0.12 eV lower), at A (one valley, 0.17 eV lower) and further off at other points. Valleys with a barrier of under 15 meV between them count as one.", "In so long a cell, one of the valleys that are listed at Γ and A may be only another's fold along c.", "The highest power factor is sought among the dopings of 10¹⁷ to 10²¹ per cm³ that give the coefficient the carriers' own sign, and leave the Fermi level within 0.5 eV of the gap. At 600 and 900 K it is still rising at one of those limits.", "The remaining notes are on the crystal's structure and ground state.", "The crystal's relaxation began in space group P6_3mc with 18 atoms in the primitive cell, and ended within 0.03 Å of the higher symmetry of space group P6_3/mmc."], "on_the_method": {"known_error": "In our only tests with gaps over 1 eV in r²SCAN, on three oxides and TiCoSb, whose gaps reach 2.2 eV, it fell short of all 14 measured coefficients, typically by a third."}}, "run_times": {"this_property": ["r²SCAN+SOC single point with band energies, 6 runs (18 atoms, 98 k-points): from 10 s (bands at 7 k-points) to 28 s (bands at 57 k-points) on 16 vCPUs (AMD EPYC), summing to 99 s.", "Gaussian-process model of a hybrid's correction to the bands, 3 runs: 1 to 2 s each on 4 vCPUs (AMD EPYC), summing to 5 s.", "HSE06+SOC single point with band energies, 2 runs (18 atoms, 36 k-points, light settings): 2.4 min (bands at 17 k-points) and 2.6 min (bands at 22 k-points) on 16 vCPUs (AMD EPYC).", "BoltzTraP2, band interpolation and Boltzmann transport (18 atoms, 16 bands, 88 irreducible k-points): 5 s on 4 vCPUs (AMD EPYC).", "BoltzTraP2, band interpolation and search for valleys (18 atoms, 16 bands, 88 irreducible k-points): 4 s on 4 vCPUs (AMD EPYC).", "Together these used 1.8 vCPU-hours."]}}